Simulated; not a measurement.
{"property": "how strain changes a hop's barrier", "host": "rutile SnO2", "formula": "SnO2", "defect": "N on a site of O paired with a vacancy of O", "symbol": "N_O–v_O", "method": "Plane-wave PAW DFT, in a supercell of 120 sites with one k-point away from Γ, Gaussian smearing of 0.01 eV and no symmetry, at 0 K and without vibrations, dispersion or spin–orbit coupling. The starts are the lowest form and the highest saddle of the lowest path for long-range travel that a search with elastic bands had found in r²SCAN, without strain and with an older build. That path keeps the vacancy within 4.7 Å of the guest. r²SCAN relaxed the atoms to 0.005 eV/Å without strain, and to 0.01 at each strain of the series. The saddle, to twice those forces, came from a minimum-mode search that tested its curvature and order once but not its ends, and was mostly followed by relaxations across that mode and our own Newton steps along it. HSE06 and PBEsol each moved the atoms again, without strain. Each method has its own lattice and elastic constants, and its cutoff's middle is 570 eV in r²SCAN, 510 eV in HSE06 and 510 eV in PBEsol. Each relaxed cell was searched for lower electronic states. A strained one starts from the unstrained structure and magnetic order, so another form may come lower under strain. Dipoles come from the stress less the perfect supercell's, averaged over the defect's own symmetry. Charged formation energies have Kumagai and Oba's correction, with r²SCAN's static permittivity and its slope in the strain. Their dipoles take the band edge's own slope, in place of the program's estimated offset. A barrier is a plain difference of energies.", "known_error": "This kind missed its check against measurements. The main methods missed five measured migration volumes, all small, by 93% of their mean size on average. Only one was in a host with a gap, germanium, where r²SCAN has the right sign but over twice the size. No saddle's anisotropy was checked. A migration volume can depend on the supercell's size, mostly in oxides and Ge. In r²SCAN a larger supercell changed 13 of 77 migration volumes by over 10% and 0.5 Å³, with a median of 19% among those. Ten of them were among the 32 in oxides, and two among the five in Ge.", "definitions": "Strain and stress are positive in tension. The conventional cell's a lies along x and its b in the plane of x and y, and tensors are listed as xx, yy, zz, yz, xz and xy. The elastic dipole is minus the formation energy's slope in the strain, with the atoms' chemical potentials fixed. The relaxation volume is that energy's slope in the pressure, where 1 Å³ is 6.24 meV/GPa. It's the crystal's change of volume at a fixed number of sites. An atom's listed neighbours are only its nearest, and may leave out bonds that are over about a tenth longer. So these volumes and the series leave out the new site that a vacancy's atom may take elsewhere, which its formation volume and enthalpy would include. A charged defect's values depend on where its electrons go, and have the Fermi level tied to the valence band's top unless they name the conduction band. Where a strain splits either edge, dipoles and slopes take its mean. The barrier is the saddle's energy over the lowest form's, which needn't lie beside it, and leaves out the defect's formation. The migration dipole is the saddle's less the mean over the lowest form's orientations, and a positive migration volume means that pressure raises the barrier. Under biaxial strain the crystal is a film on the named plane with a free face, and under uniaxial stress a bar along the named direction with free sides, both by linear elasticity. Slopes are for the printed orientation under each equivalent plane or direction. The series takes at each sign the one that lowers the energy most, as if the defect could turn, and does so for the form and the saddle separately, so it gives the easiest copy of this hop, which needn't be enough for long-range travel. The barrier's slopes hold only while a strain splits the lowest form's orientations by less than kT.", "notes": ["Another saddle on the path lay within 0.15 eV of this one, and could become the highest under strain.", "This charge needn't be the stable one at a given Fermi level.", "Without strain, one such path runs only along one line, or any equivalent one, and the search found none as low that spreads further."], "host_crystal": {"space_group": "P4_2/mnm", "a_b_c_Å": {"r²SCAN": [4.76, 4.76, 3.201], "HSE06": [4.755, 4.755, 3.188], "PBEsol": [4.769, 4.769, 3.212]}, "volume_per_atom_Å3": {"r²SCAN": 12.08, "HSE06": 12.01, "PBEsol": 12.18}, "bulk_modulus_GPa": {"r²SCAN": 203, "HSE06": 206, "PBEsol": 187}, "elastic_constants_in_r²SCAN_GPa": {"C11": 255, "C12": 174, "C13": 152, "C33": 437, "C44": 100, "C66": 205}, "band_gap_eV": {"r²SCAN": 1.78, "HSE06": 2.94, "PBEsol": 0.92}, "gap_under_pressure_meV_per_GPa": {"r²SCAN": 53.5, "HSE06": 55.0, "PBEsol": 53.6}}, "lowest_form": {"charge": 1, "net_spin_μB": 0, "structure_in_r²SCAN": {"point_group_within_0.1_Å": "mm2", "in_words": "One N has 3 Sn at 1.99 to 2.10 Å, and lies on a site of O, which in the perfect crystal has 3 neighbours at a mean 2.06 Å. A site of O, which in the perfect crystal has 3 neighbours at a mean 2.06 Å, is empty, with 3 Sn at 2.29 to 2.30 Å from its middle.", "nearest_atoms_Å": ["N -0.89 -0.89 0.00", "Sn -0.18 -0.18 -1.72", "Sn -0.18 -0.18 1.72", "Sn -2.38 -2.38 0.00", "Sn 2.51 2.52 0.00"]}, "Bader_charges_and_volumes_in_r²SCAN": "N -1.55 e and 15.0 Å³; the perfect host's O -1.31 e and 13.2 Å³; the perfect host's Sn +2.63 e and 9.9 Å³", "elastic_dipole_eV": {"r²SCAN": [3.2, 3.2, 6.7, 0.0, 0.0, 5.0], "HSE06": [3.5, 3.5, 6.8, 0.0, 0.0, 5.7], "PBEsol": [2.8, 2.8, 6.1, 0.0, 0.0, 4.9]}, "relaxation_volume_Å3": {"r²SCAN": 3.0, "HSE06": 3.2, "PBEsol": 2.8}, "relaxation_volume_with_the_Fermi_level_at_the_conduction_band_Å3": {"r²SCAN": 11.6, "HSE06": 12.0, "PBEsol": 11.4}}, "saddle": {"charge": 1, "net_spin_μB": 0, "structure_in_r²SCAN": {"point_group_within_0.1_Å": "1", "in_words": "One N lies between the sites, with 2 Sn at 1.97 to 2.08 Å. A site of O, which in the perfect crystal has 3 neighbours at a mean 2.06 Å, is empty, with 3 Sn at 2.20 to 2.21 Å from its middle. A site of O, which in the perfect crystal has 3 neighbours at a mean 2.06 Å, is empty, with 3 Sn at 2.01 to 2.18 Å from its middle.", "nearest_atoms_Å": ["N 0.26 0.14 -0.01", "Sn -1.46 -0.29 -0.87", "Sn 0.99 1.88 0.86", "Sn 1.14 2.10 -2.47", "Sn -1.40 -0.20 2.45", "Sn 1.23 -2.74 0.77"]}, "Bader_charges_and_volumes_in_r²SCAN": "N -1.46 e and 17.0 Å³", "elastic_dipole_eV": {"r²SCAN": [4.3, -3.3, 8.4, 3.6, 0.3, -5.9], "HSE06": [4.5, -3.1, 8.3, 3.7, 0.3, -6.6], "PBEsol": [3.7, -3.0, 8.1, 3.0, 0.1, -5.3]}, "relaxation_volume_Å3": {"r²SCAN": 1.5, "HSE06": 1.5, "PBEsol": 1.4}, "relaxation_volume_with_the_Fermi_level_at_the_conduction_band_Å3": {"r²SCAN": 10.1, "HSE06": 10.4, "PBEsol": 10.0}}, "hop": {"largest_moves_between_its_ends": "N by (-0.4, -2.1, 1.5) Å", "barrier_eV": {"r²SCAN": 1.99, "HSE06": 2.12, "PBEsol": 1.8}, "migration_dipole_eV": {"r²SCAN": [1.1, -6.5, 1.7, 3.6, 0.3, -5.9], "HSE06": [1.0, -6.6, 1.5, 3.7, 0.3, -6.6], "PBEsol": [0.9, -5.8, 2.0, 3.0, 0.1, -5.3]}, "migration_volume_Å3": {"r²SCAN": -1.5, "HSE06": -1.6, "PBEsol": -1.5}, "slopes_of_the_barrier": {"meV_per_%_of_biaxial_strain": {"(0 0 1)": {"r²SCAN": 65, "HSE06": 66, "PBEsol": 63}}, "meV_per_%_of_strain_under_uniaxial_stress": {"[1 0 0]": {"r²SCAN": -48, "HSE06": -47, "PBEsol": -42}, "[0 1 0]": {"r²SCAN": 74, "HSE06": 74, "PBEsol": 66}}}, "classical_rates_with_an_assumed_prefactor_of_1e13_per_s": {"at_400_°C": {"log10_of_hops_per_s": {"r²SCAN": -1.9, "HSE06": -2.9, "PBEsol": -0.5}, "factor_at_1_GPa_of_pressure": {"r²SCAN": 1.2, "HSE06": 1.2, "PBEsol": 1.2}, "range_of_the_methods_in_decades": 2.4}}}, "agreement_of_the_methods": "Each of the defect's volumes and slopes has 3 methods. Of the 8 that aren't close to zero, they agree on every sign, and their range is a median 9% of the largest size.", "series_in_r²SCAN": {"hydrostatic_pressure": {"volume_change_%": [-1.5, 0.0, 1.5], "pressure_GPa": [3.18, 0.0, -2.92], "lowest_form": {"mean_distance_from_N_to_its_3_nearest_Sn_Å": [2.017, 2.026, 2.036], "mean_distance_from_an_empty_site_of_O_to_its_neighbours_Å": [2.272, 2.292, 2.311]}, "saddle": {"mean_distance_from_N_to_its_2_nearest_Sn_Å": [2.017, 2.023, 2.029], "mean_distance_from_an_empty_site_of_O_to_its_neighbours_Å": [2.136, 2.155, 2.174]}, "barrier_eV": [1.954, 1.987, 2.011]}, "biaxial_strain_on_(0 0 1)": {"strain_%": [-2.0, -1.0, 0.0, 1.0, 2.0], "stress_GPa": [-6.9, -3.34, 0.0, 3.11, 6.0], "volume_change_per_unit_strain": 1.31, "lowest_form": {"mean_distance_from_N_to_its_3_nearest_Sn_Å": [2.017, 2.021, 2.026, 2.031, 2.036], "mean_distance_from_an_empty_site_of_O_to_its_neighbours_Å": [2.258, 2.275, 2.292, 2.309, 2.325]}, "saddle": {"mean_distance_from_N_to_its_2_nearest_Sn_Å": [2.014, 2.018, 2.023, 2.028, 2.034], "mean_distance_from_an_empty_site_of_O_to_its_neighbours_Å": [2.127, 2.141, 2.155, 2.17, 2.184]}, "barrier_eV": [1.812, 1.911, 1.987, 2.044, 2.086]}, "uniaxial_stress_along_[1 0 0]_unless_another_is_named": {"strain_%": [-1.0, 0.0, 1.0], "stress_GPa": [-1.27, 0.0, 1.29], "volume_change_per_unit_strain": 0.26, "lowest_form": {"mean_distance_from_N_to_its_3_nearest_Sn_Å": [2.025, 2.026, 2.027], "mean_distance_from_an_empty_site_of_O_to_its_neighbours_Å": [2.288, 2.292, 2.296]}, "saddle": {"direction": ["[0 1 0]", null, "[1 0 0]"], "mean_distance_from_N_to_its_2_nearest_Sn_Å": [2.022, 2.023, 2.025], "mean_distance_from_an_empty_site_of_O_to_its_neighbours_Å": [2.151, 2.155, 2.157]}, "barrier_eV": [1.91, 1.987, 1.941]}}, "run_times": ["r²SCAN relaxation and search for lower states of the perfect supercell, in the DFT code (120 atoms): 69 s on 8 vCPUs (AMD EPYC).", "r²SCAN relaxation and search for lower states, in the DFT code (119 atoms): 140 s on 8 vCPUs (AMD EPYC).", "r²SCAN relaxations and searches for lower states under strain of the perfect supercell, in the DFT code, 4 runs (120 atoms): 148 to 257 s each on 8 vCPUs (AMD EPYC, Intel Xeon).", "r²SCAN relaxations and searches for lower states under strain, in the DFT code (119 atoms): 1,008 s on 8 vCPUs (AMD EPYC).", "r²SCAN saddle search and search for lower states, in the DFT code (119 atoms): 706 s on 8 vCPUs (AMD EPYC).", "r²SCAN saddle searches and searches for lower states under strain, in the DFT code (119 atoms): 1,251 s on 8 vCPUs (AMD EPYC).", "HSE06 relaxation and search for lower states of the perfect supercell, in the DFT code (120 atoms): 27 s on one H200.", "HSE06 relaxation and search for lower states, in the DFT code (119 atoms): 21 s on one H200.", "HSE06 saddle search and search for lower states, in the DFT code (119 atoms): 26 s on one H200.", "PBEsol relaxation and search for lower states of the perfect supercell, in the DFT code (120 atoms): 44 s on 8 vCPUs (AMD EPYC).", "PBEsol relaxation and search for lower states, in the DFT code (119 atoms): 73 s on 8 vCPUs (AMD EPYC).", "PBEsol saddle search and search for lower states, in the DFT code (119 atoms): 135 s on 8 vCPUs (AMD EPYC)."]}